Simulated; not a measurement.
{"material": "amorphous SiO₂/largely crystalline HfO₂ with an oxide layer of 75% Ce and 25% Gd", "family": "dipole layers between amorphous silica and largely crystalline hafnia", "design": {"dopant": "Ce", "codopant": "Gd", "share": 25}, "added_cations_1e14_per_cm2": {"Ce": 5.44, "Gd": 1.81}, "method": "Learned potentials made this structure. NEP89 quenched the two films, and PET-MAD relaxed them, and then, with every mass set to 25 u, melted the middle of the stack at 5000 K, held it at 3200 K for 4.5 ps, cooled it to 1400 K in 9 ps and then to 100 K, and relaxed it. r²SCAN in VASP at 420 eV (PAW, Γ point, dipole correction) then relaxed it for up to 12 steps, towards 0.12 eV/Å. Atoms tagged 0 stayed where the potentials put them, and those tagged 2 moved as one body. A threshold shift is the vacuum step of a blank, which is the same stack with a layer of HfO₂, less this stack's. The learned potential is poor for open 4f shells, so it melted Y in place of Gd, and only the DFT relaxation tells the two apart. There Gd is trivalent, with its 4f electrons held in the core, so their levels are left out of the gap. Our DFT code has no PAW file of Eu, Gd or Yb with 4f in the core, so VASP calculated these cells. The undoped ones are our DFT code's.", "check_against_measurements": "This method missed its check: for six elements, differences between mean shifts were 0.32 V off, where 0.25 was allowed and predicting no change gives 0.44. That supports a large change's direction, and not its size. The other quantities are unchecked. No measured shift was compared for Ce. Measured with Gd alone, in other stacks: about −0.35 V from a cap of unknown dose, though +0.11 V without the gate's silicon overlayer (Caraveo-Frescas et al., Applied Physics Letters, 2012).", "limits": "There is no silicon channel, gate metal or fixed charge, and the layer was put at the interface by hand. The potentials have no explicit long-range electrostatics. PET-MAD's energies favour large dipoles more than r²SCAN's do, so it probably exaggerates differences between layers. The slab's free faces can set its gap. The melt's height is fixed by an assumed volume for each oxide, which the added thickness mostly repeats.", "note": "This is one small glass. Its step scatters from glass to glass by 0.6 to 1.2 V, depending on the layer, so only the mean of many is a prediction. A state's shares are of its weight inside VASP's PAW spheres, and another division would give other shares.", "zero_of_the_shifts": "The blank only adds HfO₂ to HfO₂, which should shift nothing, yet its vacuum step lies 0.26 ± 0.05 V from that of the stack with no layer, for an unknown cause. So the zero of these shifts is unsure by about that much, and those from the blank were mostly more negative than the measured ones.", "threshold_shift_of_all_cells_V": {"mean": -0.508, "standard_error": 0.065, "cells": 121, "mean_from_the_stack_with_no_layer": -0.233}, "r2SCAN": {"vacuum_step_hafnia_less_silica_eV": -1.192, "slab_gap_eV": 1.076, "highest_filled_state_shares": {"O": 0.89, "Si": 0.0, "Hf": 0.07, "Ce": 0.03, "Gd": 0.0}, "lowest_empty_state_shares": {"O": 0.01, "Si": 0.0, "Hf": 0.0, "Ce": 0.99, "Gd": 0.0}, "threshold_shift_V": -0.665, "largest_force_left_eV_per_angstrom": 0.875, "dopants": {"Ce": {"effective_coordination_number": 4.74, "oxygen_bond_angstrom": 2.23, "share_of_its_oxygens_on_Si": 0.35, "share_of_its_oxygens_on_Hf": 0.65}, "Gd": {"effective_coordination_number": 5.22, "oxygen_bond_angstrom": 2.31, "share_of_its_oxygens_on_Si": 0.36, "share_of_its_oxygens_on_Hf": 0.55}}, "Si_O_Si_bridges": 42, "oxygens_on_one_Si": 12, "O_O_bonds": 0}, "structure_from_the_learned_potentials": {"cell_angstrom": [10.5, 10.5, 30.0], "elements": "O O Si O Si O O O O O Si Si O O O O O O O Si O O Si O O O O O Si O O O O Si O Si O Si O O Si O O O Si O O O Si O Si Si Si Si Si O O O O O O O O O Si Si Si Si O Si O Si Hf O O O Hf Hf O O O O O O Hf Hf O O O O O O O O O O O O O O O Hf Hf O O Hf Hf O O Hf Hf O O O Hf O O Hf Hf Hf O Hf O O O O O Hf O O Hf Hf O Hf O O O O Hf Hf O O Hf Hf Ce O O O O Gd O Ce O Gd Ce Ce O O Ce O Ce O O O O O O", "tags": "00010011011110000011101100110101000001010110010010111111110011111000000011221221212122212111122122222211211112222122112211212112221121111212111211111111111111111111111", "positions_angstrom": [[3.497, 2.172, 6.474], [4.709, 10.22, 8.801], [0.591, 2.062, 8.836], [7.228, 2.407, 9.523], [2.102, 1.363, 6.484], [1.678, 7.81, 5.376], [0.924, 2.214, 10.385], [2.765, 8.901, 15.916], [9.574, 1.588, 8.492], [8.527, 0.375, 10.672], [6.955, 3.957, 9.893], [9.169, 5.135, 11.681], [5.052, 2.542, 14.368], [1.025, 2.388, 5.819], [9.637, 4.157, 6.567], [4.038, 8.484, 6.028], [7.383, 0.137, 8.443], [5.687, 0.768, 6.634], [3.895, 5.904, 10.72], [5.14, 5.404, 11.639], [9.657, 6.436, 10.816], [10.448, 8.305, 9.109], [4.682, 1.02, 9.758], [5.771, 4.062, 10.978], [1.365, 6.654, 7.757], [8.922, 6.267, 8.188], [8.056, 8.28, 9.9], [2.319, 7.855, 10.026], [2.509, 8.99, 6.134], [3.293, 5.367, 18.542], [2.26, 10.498, 5.609], [4.558, 1.08, 11.275], [4.19, 7.248, 8.405], [8.236, 1.189, 9.311], [9.948, 6.637, 5.842], [6.011, 10.142, 7.776], [7.526, 5.428, 6.148], [3.867, 7.37, 10.009], [5.747, 3.474, 6.549], [4.779, 8.404, 10.806], [4.978, 2.168, 7.089], [10.12, 5.434, 15.819], [10.465, 4.231, 11.961], [4.911, 2.234, 8.732], [9.001, 5.64, 6.696], [10.064, 10.204, 19.034], [5.216, 6.1, 6.509], [1.629, 1.094, 8.033], [0.971, 2.97, 11.853], [0.963, 3.523, 8.196], [8.208, 9.34, 11.138], [9.253, 7.25, 9.476], [5.698, 8.152, 12.236], [0.554, 6.635, 15.25], [1.024, 0.847, 13.926], [2.41, 3.456, 12.331], [4.871, 5.465, 15.73], [8.344, 4.368, 10.517], [6.573, 4.87, 8.602], [2.074, 9.091, 7.687], [8.235, 8.933, 17.112], [4.428, 8.896, 13.166], [2.585, 1.227, 14.114], [4.846, 5.169, 13.217], [10.095, 8.773, 13.493], [6.244, 4.941, 6.995], [4.938, 7.596, 7.037], [1.471, 7.997, 8.682], [6.199, 8.6, 7.309], [1.042, 6.544, 6.158], [1.518, 5.007, 5.874], [0.704, 3.779, 6.594], [10.29, 8.798, 20.486], [4.721, 5.005, 20.906], [6.348, 6.523, 22.808], [9.848, 4.0, 22.618], [6.323, 6.505, 20.496], [8.098, 5.407, 23.1], [8.094, 9.287, 24.554], [2.894, 2.693, 19.87], [6.348, 3.998, 22.617], [6.516, 0.834, 19.193], [2.847, 6.522, 22.81], [10.253, 2.306, 20.082], [4.597, 5.408, 23.1], [1.096, 0.16, 23.086], [8.101, 6.848, 24.62], [7.468, 8.051, 20.209], [9.847, 1.279, 22.8], [0.806, 1.6, 17.63], [9.788, 7.326, 19.234], [0.045, 1.065, 15.218], [8.045, 5.446, 21.012], [4.595, 9.288, 24.558], [4.598, 6.847, 24.624], [7.604, 6.686, 15.78], [6.345, 9.251, 22.605], [4.596, 4.034, 24.57], [9.848, 6.525, 22.798], [4.595, 1.592, 24.615], [9.848, 9.254, 22.603], [6.348, 7.997, 24.191], [5.009, 5.076, 17.652], [4.566, 0.223, 21.021], [2.847, 9.248, 22.604], [7.125, 8.753, 15.367], [9.573, 4.227, 20.346], [1.558, 7.942, 20.449], [8.257, 5.289, 13.01], [1.096, 5.408, 23.099], [9.848, 7.995, 24.186], [1.098, 4.034, 24.571], [1.097, 1.591, 24.617], [0.222, 7.787, 16.403], [2.847, 7.997, 24.191], [2.846, 1.274, 22.799], [0.942, 5.041, 20.878], [6.836, 5.38, 14.434], [9.847, 2.741, 24.198], [6.347, 2.74, 24.197], [4.544, 0.925, 16.493], [8.601, 1.218, 19.359], [8.096, 4.034, 24.573], [6.198, 6.638, 11.629], [2.846, 3.998, 22.615], [5.508, 3.24, 18.158], [7.766, 2.92, 20.195], [4.596, 0.158, 23.085], [1.092, 6.846, 24.621], [6.347, 1.275, 22.802], [1.464, 1.292, 19.432], [2.802, 4.601, 20.292], [8.097, 1.592, 24.619], [3.961, 9.797, 17.26], [4.84, 9.113, 18.935], [4.8, 7.83, 20.964], [2.565, 10.187, 18.771], [1.096, 9.286, 24.557], [3.184, 9.062, 20.454], [8.097, 0.161, 23.085], [8.133, 10.497, 20.961], [7.336, 3.858, 15.57], [6.235, 9.582, 20.369], [2.847, 2.74, 24.195], [3.882, 7.485, 14.881], [6.45, 6.044, 18.557], [1.22, 10.451, 21.002], [9.574, 4.525, 18.393], [9.456, 8.892, 12.032], [3.2, 3.83, 14.255], [0.366, 1.797, 12.804], [10.089, 10.004, 16.702], [0.052, 7.256, 13.815], [6.478, 1.972, 16.326], [4.675, 0.661, 13.736], [10.291, 3.197, 16.417], [5.293, 8.487, 16.291], [6.255, 7.55, 13.866], [5.676, 2.536, 20.278], [6.84, 9.328, 12.006], [8.878, 6.622, 17.568], [6.541, 0.151, 14.862], [9.017, 9.246, 14.612], [8.536, 1.436, 17.326], [0.891, 9.753, 13.585], [1.532, 3.481, 15.642], [2.098, 6.164, 14.966]]}, "structure_after_r2SCAN": {"cell_angstrom": [10.5, 10.5, 30.0], "elements": "O O Si O Si O O O O O Si Si O O O O O O O Si O O Si O O O O O Si O O O O Si O Si O Si O O Si O O O Si O O O Si O Si Si Si Si Si O O O O O O O O O Si Si Si Si O Si O Si Hf O O O Hf Hf O O O O O O Hf Hf O O O O O O O O O O O O O O O Hf Hf O O Hf Hf O O Hf Hf O O O Hf O O Hf Hf Hf O Hf O O O O O Hf O O Hf Hf O Hf O O O O Hf Hf O O Hf Hf Ce O O O O Gd O Ce O Gd Ce Ce O O Ce O Ce O O O O O O", "tags": "00010011011110000011101100110101000001010110010010111111110011111000000011221221212122212111122122222211211112222122112211212112221121111212111211111111111111111111111", "positions_angstrom": [[3.497, 2.172, 6.474], [4.709, 10.22, 8.801], [0.591, 2.062, 8.836], [7.216, 2.387, 9.516], [2.102, 1.363, 6.484], [1.678, 7.81, 5.376], [0.939, 2.172, 10.383], [2.975, 8.778, 15.993], [9.574, 1.588, 8.492], [8.564, 0.389, 10.673], [7.001, 3.943, 9.861], [9.221, 5.054, 11.643], [5.421, 2.458, 14.271], [1.025, 2.388, 5.819], [9.637, 4.157, 6.567], [4.038, 8.484, 6.028], [7.383, 0.137, 8.443], [5.687, 0.768, 6.634], [3.953, 5.916, 10.722], [5.233, 5.414, 11.581], [9.653, 6.401, 10.818], [10.448, 8.305, 9.109], [4.698, 1.021, 9.758], [5.833, 4.052, 10.959], [1.365, 6.654, 7.757], [8.922, 6.267, 8.188], [8.086, 8.286, 9.901], [2.338, 7.855, 10.023], [2.509, 8.99, 6.134], [3.925, 4.984, 18.437], [2.26, 10.498, 5.609], [4.706, 1.068, 11.29], [4.19, 7.248, 8.405], [8.236, 1.189, 9.311], [9.948, 6.637, 5.842], [6.011, 10.142, 7.776], [7.526, 5.428, 6.148], [3.893, 7.386, 10.005], [5.747, 3.474, 6.549], [4.843, 8.396, 10.802], [4.978, 2.168, 7.089], [10.336, 5.156, 15.606], [10.53, 4.172, 11.942], [4.911, 2.234, 8.732], [9.001, 5.64, 6.696], [10.543, 9.967, 18.92], [5.216, 6.1, 6.509], [1.629, 1.094, 8.033], [1.078, 2.947, 11.821], [0.963, 3.523, 8.196], [8.308, 9.346, 11.123], [9.265, 7.235, 9.474], [5.832, 8.107, 12.184], [0.731, 6.403, 15.045], [1.322, 0.746, 13.852], [2.536, 3.454, 12.203], [5.037, 5.53, 15.625], [8.425, 4.299, 10.451], [6.573, 4.87, 8.602], [2.074, 9.091, 7.687], [8.551, 8.788, 17.031], [4.616, 8.831, 13.169], [2.881, 1.154, 13.998], [4.987, 5.177, 13.166], [10.328, 8.682, 13.377], [6.244, 4.941, 6.995], [4.938, 7.596, 7.037], [1.471, 7.997, 8.682], [6.199, 8.6, 7.309], [1.042, 6.544, 6.158], [1.518, 5.007, 5.874], [0.704, 3.779, 6.594], [10.764, 8.543, 20.368], [5.184, 4.688, 20.849], [6.818, 6.166, 22.689], [10.318, 3.644, 22.499], [6.77, 6.141, 20.397], [8.568, 5.051, 22.981], [8.564, 8.93, 24.435], [3.339, 2.4, 19.799], [6.818, 3.642, 22.498], [6.986, 0.521, 19.118], [3.317, 6.166, 22.691], [10.699, 2.014, 19.959], [5.067, 5.052, 22.981], [1.566, -0.196, 22.967], [8.571, 6.491, 24.501], [7.862, 7.686, 19.989], [10.317, 0.923, 22.681], [1.326, 1.373, 17.586], [10.248, 7.179, 19.025], [0.441, 0.911, 15.216], [8.524, 5.125, 20.892], [5.065, 8.931, 24.439], [5.068, 6.491, 24.504], [7.877, 6.592, 15.68], [6.815, 8.894, 22.486], [5.066, 3.677, 24.45], [10.318, 6.169, 22.679], [5.065, 1.236, 24.496], [10.318, 8.897, 22.484], [6.818, 7.641, 24.072], [5.57, 4.692, 17.407], [5.047, -0.102, 20.925], [3.317, 8.892, 22.485], [7.41, 8.603, 15.313], [10.051, 3.909, 20.277], [2.018, 7.667, 20.305], [8.292, 5.104, 12.976], [1.566, 5.052, 22.98], [10.318, 7.639, 24.066], [1.568, 3.678, 24.452], [1.567, 1.235, 24.498], [0.436, 7.518, 16.242], [3.317, 7.64, 24.072], [3.316, 0.918, 22.68], [1.421, 4.704, 20.76], [6.899, 5.358, 14.46], [10.317, 2.385, 24.079], [6.817, 2.384, 24.078], [4.887, 0.761, 16.384], [9.057, 0.908, 19.286], [8.566, 3.677, 24.454], [6.315, 6.626, 11.524], [3.316, 3.642, 22.496], [5.908, 2.875, 18.206], [8.234, 2.592, 20.136], [5.066, -0.198, 22.966], [1.562, 6.49, 24.502], [6.817, 0.919, 22.683], [1.93, 1.019, 19.393], [3.301, 4.302, 20.183], [8.567, 1.235, 24.5], [4.323, 9.636, 17.198], [5.273, 8.882, 18.807], [5.272, 7.523, 20.798], [3.008, 9.945, 18.748], [1.566, 8.93, 24.438], [3.653, 8.756, 20.355], [8.567, -0.195, 22.966], [8.616, 10.119, 20.837], [7.055, 4.002, 15.973], [6.684, 9.218, 20.237], [3.317, 2.384, 24.076], [4.033, 7.375, 14.815], [6.876, 5.665, 18.46], [1.646, 10.141, 20.909], [9.994, 4.309, 18.337], [9.589, 8.896, 11.974], [3.448, 3.673, 14.124], [0.591, 1.768, 12.843], [10.457, 9.732, 16.615], [0.254, 7.135, 13.637], [6.873, 1.73, 16.334], [5.027, 0.558, 13.679], [10.853, 2.975, 16.516], [5.564, 8.382, 16.152], [6.47, 7.448, 13.798], [6.13, 2.209, 20.21], [6.946, 9.314, 12.009], [9.187, 6.358, 17.48], [6.895, 0.006, 14.804], [9.31, 9.117, 14.563], [9.004, 1.226, 17.28], [1.134, 9.665, 13.444], [2.127, 3.41, 15.876], [2.291, 6.006, 14.797]]}, "run_times": ["melt and quench of 2 cells with the learned potential PET-MAD, 64 runs (167 atoms): 2,707 to 6,148 s each on 4 vCPUs (AMD EPYC, Intel Xeon).", "r²SCAN relaxation in VASP, 127 runs (167 atoms): 1,610 to 22,745 s each on 16 vCPUs (AMD EPYC, Intel Xeon).", "HSE06 single point in VASP, 4 runs (167 atoms): 1,684 to 2,945 s each on 16 vCPUs (AMD EPYC, Intel Xeon).", "r²SCAN relaxation in VASP, with no result as it passed its time limit: 24,004 s on 16 vCPUs (Intel Xeon)."]}